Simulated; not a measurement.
{"formula": "Fe5Sb(PO4)6", "space_group": "P1", "property": "relaxed structure and formation energy", "method": {"name": "r²SCAN+U (U = 2.5 eV on Fe)", "program": "dft", "known_error": "On oxides and halides with a U in our tests, it missed measured formation enthalpies by 0.03 eV per atom and volumes by 1% on average. Its competing phases and elements may have used any of our builds. Put on one zero, their energies agreed within 0.13 meV per atom in nine of ten, but about one magnetic run in fifty ended in another state."}, "notes": ["A learned potential took the relaxation's first steps, and DFT finished it. No distortion of lower symmetry was looked for, except any that an order of spins or orbitals brings, so the crystal may be unstable against one.", "The values with spin–orbit coupling rest on a further run, with no atom moved and the spins started along c. All the others leave it out.", "The hull is built from a list of measured and predicted phases of these elements, in the same method. Most of those were relaxed by a learned potential and then loosely by DFT, which in a few left the potential's cell as it was.", "The energies of the metals with a U, and of O₂, F₂ and Cl₂, each have a shift that is fitted to measured formation enthalpies.", "A label such as Fe1 counts that element's sites, in the structure's order.", "The formation energy is relative to Fe's fitted energy, rhombohedral Sb, black P (measured enthalpies usually start from red P or else from white P, which lies higher) and O₂'s fitted energy.", "Our list of phases has no other structure of this formula, so none was compared.", "The relaxed crystal is itself among the listed phases, one from the Materials Project.", "In our tests on oxides, the gap in r²SCAN with a U missed measured ones by 0.5 eV on average, and was about as often too wide as too narrow.", "r²SCAN+U can choose the wrong magnetic order, or give one to a crystal that really has none.", "With a U, an order of the d orbitals can distort a crystal far more than it really does."], "caution": "Some of these results are doubtful; see the notes after them.", "values": {"formation_energy_eV_per_atom": -2.163, "energy_above_hull_meV_per_atom": 23, "band_gap_eV": 1.71, "gap_is_direct": false, "least_direct_gap_eV": 1.8, "density_g_per_cm3": 3.64, "volume_Å3_per_atom": 12.29, "magnetic_order": "ferrimagnetic", "kind_of_order_is_decided_in_this_method": false, "net_moment_μB_per_formula_unit": 3.0, "formation_energy_with_spin_orbit_eV_per_atom": -2.161, "band_gap_with_spin_orbit_eV": 1.69, "dimensions_of_bonding": 3, "is_polar": true, "nearest_neighbours_Å": {"P–O": 1.5, "Fe–O": 1.92, "Sb–O": 1.93}, "neighbours": {"Fe1 and Fe4": "6 O at 2.08 to 2.29 Å", "Fe2, Fe3 and Fe5": "6 O at 1.92 to 2.11 Å [FeO₆ octahedron, uneven bonds, angles 77 to 100°]", "Sb": "6 O at 1.93 to 2.01 Å [SbO₆ octahedron, angles 79 to 98°]", "P1, P2, P3, P4, P5 and P6": "4 O at 1.50 to 1.61 Å", "O1, O16 and O20": "1 P at 1.57 Å and 1 Sb at 1.93 Å (P–O–Sb 151 to 153°)", "O2, O6, O7, O10, O11, O14, O15, O19 and O22": "1 P at 1.53 to 1.54 Å and 2 Fe at 2.04 to 2.21 Å", "O3, O18 and O23": "1 P at 1.60 to 1.61 Å, 1 Sb at 1.99 to 2.01 Å (P–O–Sb 132 to 133°) and 1 Fe at 2.26 to 2.29 Å", "O4, O5, O8, O9, O12, O13, O17, O21 and O24": "1 P at 1.50 to 1.51 Å and 1 Fe at 1.92 to 1.94 Å (P–O–Fe 150 to 157°)"}, "shortest_distances_of_other_pairs_Å": {"Fe–Fe": 2.89, "Fe–Sb": 3.09}, "lowest_mixture_of_other_formulas": [{"formula": "Fe7(PO4)6", "space_group": "P-1", "share_of_atoms": 0.685, "formation_energy_eV_per_atom": -2.199, "structure_is_from": "the Materials Project"}, {"formula": "FeSb3(PO4)6", "space_group": "R3", "share_of_atoms": 0.315, "formation_energy_eV_per_atom": -2.158, "structure_is_from": "Alexandria"}], "energy_above_that_mixture_meV_per_atom": 23}, "structure": {"cell": {"a": 8.472, "b": 8.536, "c": 8.541, "alpha": 60.42, "beta": 60.64, "gamma": 60.67}, "sites": [["Fe", "1a", 0, 0, 0], ["Fe", "1a", 0.1367, 0.1405, 0.1401], ["Fe", "1a", 0.3498, 0.3496, 0.3489], ["Fe", "1a", 0.4931, 0.4942, 0.4945], ["Fe", "1a", 0.6364, 0.6383, 0.6382], ["Sb", "1a", 0.8504, 0.8522, 0.8512], ["P", "1a", 0.0397, 0.4499, 0.7401], ["P", "1a", 0.2459, 0.9501, 0.5348], ["P", "1a", 0.4471, 0.7398, 0.0396], ["P", "1a", 0.5342, 0.2464, 0.95], ["P", "1a", 0.739, 0.0407, 0.4484], ["P", "1a", 0.9474, 0.5348, 0.2467], ["O", "1a", 0.0001, 0.6116, 0.8055], ["O", "1a", 0.0463, 0.2609, 0.9072], ["O", "1a", 0.0787, 0.9333, 0.7373], ["O", "1a", 0.1059, 0.5042, 0.3032], ["O", "1a", 0.1739, 0.9913, 0.3839], ["O", "1a", 0.2374, 0.437, 0.5855], ["O", "1a", 0.2551, 0.9046, 0.0493], ["O", "1a", 0.301, 0.1088, 0.5045], ["O", "1a", 0.3834, 0.1735, 0.9903], ["O", "1a", 0.4004, 0.7533, 0.5584], ["O", "1a", 0.436, 0.5828, 0.2342], ["O", "1a", 0.4969, 0.6745, 0.8821], ["O", "1a", 0.5038, 0.3001, 0.1089], ["O", "1a", 0.5547, 0.4031, 0.7547], ["O", "1a", 0.5831, 0.2362, 0.4343], ["O", "1a", 0.6072, 0.8083, 0.0023], ["O", "1a", 0.6737, 0.8828, 0.4964], ["O", "1a", 0.7382, 0.0797, 0.9329], ["O", "1a", 0.7492, 0.556, 0.4013], ["O", "1a", 0.8039, 0.0033, 0.6104], ["O", "1a", 0.8839, 0.4978, 0.6709], ["O", "1a", 0.905, 0.0515, 0.2585], ["O", "1a", 0.932, 0.7369, 0.0792], ["O", "1a", 0.9887, 0.3847, 0.1748]], "relaxed_in": "r²SCAN+U (U = 2.5 eV on Fe)", "before_relaxation": {"source": "a calculated one from the Materials Project", "space_group": "R3", "cell": {"a": 8.69, "c": 20.854}, "sites": [["Fe", "3a", 0, 0, 0], ["Fe", "3a", 0, 0, 0.1387], ["Fe", "3a", 0, 0, 0.3503], ["Fe", "3a", 0, 0, 0.4938], ["Fe", "3a", 0, 0, 0.6363], ["Sb", "3a", 0, 0, 0.8519], ["P", "9b", 0.0032, 0.7095, 0.2434], ["P", "9b", 0.04, 0.3698, 0.4095], ["O", "9b", 0.0005, 0.1981, 0.8068], ["O", "9b", 0, 0.8018, 0.3047], ["O", "9b", 0.0164, 0.8367, 0.9178], ["O", "9b", 0.0185, 0.1834, 0.4185], ["O", "9b", 0.141, 0.6769, 0.8492], ["O", "9b", 0.147, 0.4688, 0.3511], ["O", "9b", 0.1634, 0.6789, 0.2361], ["O", "9b", 0.1655, 0.4796, 0.738]]}}, "notes_on_the_results": {"notes": ["The crystal's structure is within 0.1 Å of space group R3.", "The crystal's relaxation began in space group R3 with 36 atoms in the primitive cell, and didn't keep that symmetry.", "Through its 6 O, Fe1 shares faces with 1 Fe and 1 Sb, and corners with 6 P. Through their 6 O, Fe2, Fe3 and Fe5 each share a face with 1 Fe, and corners with 6 P. Through its 6 O, Fe4 shares faces with 2 Fe, and corners with 6 P. Through its 6 O, Sb shares a face with 1 Fe, and corners with 6 P. Through its 4 O, each P shares corners with 5 Fe and 1 Sb.", "The magnetic order is undecided, since the lowest states are too close to rank with confidence.", "Occupations of the d shells' natural orbitals, out of 1 for each spin, with U = 2.5 eV on Fe: Fe1, majority 1.00 × 2, 0.99 × 3 and minority 0.98, 0.09, 0.07, 0.02 × 2; Fe2, majority 1.00, 0.99 × 4 and minority 0.22, 0.21, 0.10 × 2, 0.08; Fe3, majority 1.00, 0.99 × 4 and minority 0.21 × 2, 0.10 × 2, 0.07; Fe4, majority 1.00 × 2, 0.99 × 3 and minority 0.99, 0.09, 0.07, 0.02 × 2. Other sites are left out.", "The electrons with a U may settle in several states, and this is the lowest that a search found in this cell. The orbitals with a U have less symmetry than the starting structure, and the atoms were free to follow.", "The band gap runs from the top of the valence bands at the zone-boundary point k = (0, 0, 0.5) in the minority spin to the bottom of the conduction bands at a point near k = (0.38, 0.01, 0.61) in the other. The least direct gap within one spin lies at the zone-boundary point k = (0.5, 0.5, 0.5). Here k is in the reciprocal axes of the conventional cell."]}, "run_times": {"relaxation_and_ground_state": ["The learned potential PET-OMat, first guess at the structure, which DFT may not use (36 atoms): 14 s on 4 vCPUs (AMD EPYC).", "r²SCAN+U single point (36 atoms, 3×3×3 k-mesh, spin-polarised): 29 s on 16 vCPUs (AMD EPYC).", "r²SCAN+U search for the lowest filling of the orbitals, 3 runs (36 atoms, spin-polarised, light settings): from 7.8 min to 23 min (both of those: 8 k-points) on 4 vCPUs (AMD EPYC), summing to 47 min.", "r²SCAN+U single point, 53 runs: from 24 s (36 atoms, 3×3×3 k-mesh, spin-polarised, light settings) to 11 min (72 atoms, 72 k-points, spin-polarised) on 16 vCPUs (AMD EPYC), summing to 57 min.", "r²SCAN+U relaxation, 7 runs (spin-polarised): from 2.8 min (36 atoms, 3×3×3 k-mesh, 8 steps) to 12 min (36 atoms, 3×3×3 k-mesh, 16 steps) on 16 vCPUs (AMD EPYC), summing to 47 min.", "r²SCAN+U single point with band energies, 3 runs (36 atoms, spin-polarised): from 45 s (3×3×3 k-mesh, bands at 21 k-points) to 3.8 min (144 k-points, bands at 121 k-points) on 16 vCPUs (AMD EPYC), summing to 7.7 min.", "r²SCAN+U+SOC single point with band energies (36 atoms, 3×3×3 k-mesh, bands at 21 k-points): 4.2 min on 16 vCPUs (AMD EPYC).", "Together these used 34 vCPU-hours."]}}